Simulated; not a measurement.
{"formula": "RhPt3", "space_group": "P4/mmm", "property": "relaxed structure and formation energy", "method": {"name": "r²SCAN", "program": "dft", "known_error": "On alloys and other crystals with few anions or none in our tests, it missed measured formation enthalpies by 0.05 eV per atom and volumes by 1.5% on average. Its competing phases and elements may have used any of our builds. Put on one zero, their energies agreed within 0.13 meV per atom in nine of ten, but about one magnetic run in fifty ended in another state."}, "notes": ["A learned potential took the relaxation's first steps, and DFT finished it. No distortion of lower symmetry was looked for, except any that an order of spins or orbitals brings, so the crystal may be unstable against one.", "The values with spin–orbit coupling rest on a further run, with no atom moved and the spins started along c. All the others leave it out.", "The hull is built from a list of measured and predicted phases of these elements, in the same method. Most of those were relaxed by a learned potential and then loosely by DFT, which in a few left the potential's cell as it was.", "In our tests the cohesive energies of 22 transition metals missed by 0.4 eV per atom on average, and a compound carries its elements' errors in proportion.", "The states at the Fermi level are averaged over about 0.1 eV.", "A label such as Pt1 counts that element's sites, in the structure's order.", "The formation energy is relative to fcc Rh and fcc Pt.", "The magnetic orders were compared without spin–orbit coupling, which is strong on Rh, and can change which is lowest.", "r²SCAN can give a metal moments that are too large, or that the real one lacks, and can choose the wrong order."], "values": {"formation_energy_eV_per_atom": -0.026, "energy_above_hull_meV_per_atom": 0, "cohesive_energy_eV_per_atom": 5.65, "band_gap_eV": 0.0, "states_at_fermi_level_per_eV_per_atom": 1.19, "unenhanced_sommerfeld_coefficient_mJ_per_K2_per_mol_of_atoms": 2.81, "density_g_per_cm3": 19.05, "volume_Å3_per_atom": 15.0, "magnetic_order": "ferromagnetic", "kind_of_order_is_decided_in_this_method": true, "net_moment_μB_per_formula_unit": 2.03, "formation_energy_with_spin_orbit_eV_per_atom": -0.025, "band_gap_with_spin_orbit_eV": 0.0, "states_at_fermi_level_with_spin_orbit_per_eV_per_atom": 1.22, "dimensions_of_bonding": 3, "is_polar": false, "nearest_neighbours_Å": {"Rh–Pt": 2.73, "Pt–Pt": 2.76}, "neighbours": {"Rh": "8 Pt at 2.73 Å and 4 Rh at 2.76 Å [cuboctahedron]", "Pt1": "12 Pt (4 at 2.76 and 8 at 2.81 Å) [cuboctahedron]", "Pt2": "4 Rh at 2.73 Å and 8 Pt (4 at 2.76 and 4 at 2.81 Å) [cuboctahedron]"}, "lowest_mixture_of_other_formulas": [{"formula": "RhPt4", "space_group": "I4/m", "share_of_atoms": 0.625, "formation_energy_eV_per_atom": -0.02, "structure_is_from": "Alexandria"}, {"formula": "RhPt2", "space_group": "Immm", "share_of_atoms": 0.375, "formation_energy_eV_per_atom": -0.028, "structure_is_from": "Alexandria"}], "energy_above_that_mixture_meV_per_atom": -2}, "structure": {"cell": {"a": 2.759, "c": 7.88}, "sites": [["Rh", "1a", 0, 0, 0], ["Pt", "1b", 0, 0, 0.5], ["Pt", "2h", 0.5, 0.5, 0.2428]], "relaxed_in": "r²SCAN", "before_relaxation": {"source": "a calculated one from the Alexandria database", "space_group": "P4/mmm", "cell": {"a": 2.78, "c": 7.919}, "sites": [["Rh", "1a", 0, 0, 0], ["Pt", "1b", 0, 0, 0.5], ["Pt", "2h", 0.5, 0.5, 0.2427]]}}, "notes_on_the_results": {"notes": ["Another structure of this formula, one from the Materials Project in space group I4/mmm, is level with the crystal, and has nearly the same volume."]}, "run_times": {"relaxation_and_ground_state": ["The learned potential PET-MAD, first guess at the structure, which DFT may not use (4 atoms): 10 s on 4 vCPUs (AMD EPYC).", "r²SCAN single point, 14 runs: from 6 s (4 atoms, 486 k-points, light settings) to 36 s (8 atoms, 294 k-points, spin-polarised, light settings) on 4 vCPUs (Intel Xeon), summing to 3.5 min.", "r²SCAN single point, 2 runs (spin-polarised): 23 s (8 atoms, 1,734 k-points) and 34 s (16 atoms, 192 k-points, light settings) on 16 vCPUs (Intel Xeon).", "r²SCAN relaxation (4 atoms, 588 k-points, spin-polarised, 5 steps): 25 s on 4 vCPUs (Intel Xeon).", "r²SCAN relaxation (4 atoms, 3,468 k-points, spin-polarised, 4 steps): 24 s on 16 vCPUs (Intel Xeon).", "r²SCAN single point, 6 runs (8 atoms, spin-polarised, light settings): from 91 s (243 k-points) to 3.1 min (400 k-points) on 4 vCPUs (Intel Xeon), summing to 14 min.", "r²SCAN single point (8 atoms, 400 k-points, spin-polarised, light settings): 35 s on 16 vCPUs (Intel Xeon).", "r²SCAN single point with band energies (4 atoms, 3,468 k-points, bands at 328 k-points, spin-polarised): 12 s on 16 vCPUs (Intel Xeon).", "r²SCAN single point with density of states (4 atoms, 2,250 k-points, spin-polarised): 50 s on 4 vCPUs (Intel Xeon).", "r²SCAN+SOC single point with density of states (4 atoms, 2,250 k-points): 46 s on 16 vCPUs (Intel Xeon).", "Together these used 2.0 vCPU-hours."]}}